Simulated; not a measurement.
{"formula": "Ag2In2Te3S", "space_group": "C2", "property": "Bader charges", "method": {"name": "r²SCAN+rVV10, with Bader's analysis of the density", "program": "our DFT code", "known_error": "In our tests on over 100 crystals, our DFT code's and VASP's mean charges of an element differed by 0.01 e in the median, and by about 0.3 e at most, in perchlorates, where our DFT code's match a calculation with all the electrons."}, "notes": ["A Bader charge is not an oxidation state: in a salt it's usually smaller, and in an alloy it also counts how the atoms share the space.", "Our own script averages the atoms' charges, and gives any maximum of the density on a bond between two like atoms of a non-metal or metalloid to those atoms.", "The values leave out spin–orbit coupling.", "The remaining notes are on the crystal's structure and ground state.", "r²SCAN+rVV10 puts Cu's and Ag's filled d levels too high, so such a compound's gap is typically 0.6 to 1.1 eV too narrow, and can close.", "With spin–orbit coupling a gap in r²SCAN+rVV10 is usually too narrow, so it needn't be nearer the real one than the gap without."], "structure": {"cell": {"a": 13.755, "b": 6.363, "c": 6.275, "beta": 116.11}, "sites": [["Ag", "4c", 0.1116, 0, 0.8259], ["In", "4c", 0.1214, 0.4683, 0.3818], ["Te", "2a", 0, 0.7342, 0], ["Te", "4c", 0.2482, 0.2222, 0.2358], ["S", "2b", 0, 0.2517, 0.5]], "relaxed_in": "r²SCAN+rVV10", "starting_structure": "a calculated one, made by putting other elements into a structure from the Materials Project or the Crystallography Open Database and relaxing it with the learned potential PET-OMat"}, "values": {"mean_charges_e": {"Ag": 0.23, "In": 0.95, "Te": -0.49, "S": -0.88}, "mean_basin_volumes_Å3": {"Ag": 24.6, "In": 23.2, "Te": 40.8, "S": 28.6}}, "ground_state": {"method": "r²SCAN+rVV10", "program": "our DFT code", "energy_above_hull_meV_per_atom": 22, "magnetic_order": "none"}, "run_times": {"this_property": ["Our DFT code, r²SCAN+rVV10 single point with Bader charges (8 atoms, 147 k-points): 31 s on 4 vCPUs (AMD EPYC)."]}}